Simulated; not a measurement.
{"formula": "BaLaAgTe2S", "space_group": "Cmcm", "property": "surface energy and band edges", "of": {"face": "(1 3 0)", "termination": "Ag, with S at 0.74 Å beneath it as cut"}, "method": {"name": "r²SCAN+rVV10 on a slab, with HSE06 for the band edges that are marked so", "program": "dft", "known_error": "In our tests on ten faces, ionisation energies were on average 0.4 eV off in HSE06 and 0.8 in r²SCAN, and up to 1.1 and 1.7 too low (MgO), and seven faces' affinities 0.3 and 0.4 eV off on average, and up to 0.9 and 1.2; the surface energy is untested."}, "notes": ["The cut breaks 3.6 Ba–Te (3.60 Å), 3.6 La–Te (3.22 Å), 1.8 Ag–S (2.64 Å) and 1.8 Ba–S (3.24 Å) bonds per nm², besides 3.6 Ag–La (3.58 Å) contacts, for the two new faces together.", "The slab is bare and stoichiometric. A learned potential (PET-OMat) chose its cut and starting positions, from which r²SCAN+rVV10 relaxed it, with its middle held. A reconstruction may have been missed.", "The remaining notes are on the crystal's structure and ground state.", "r²SCAN+rVV10 puts Cu's and Ag's filled d levels too high, so such a compound's gap is typically 0.6 to 1.1 eV too narrow, and can close.", "With spin–orbit coupling a gap in r²SCAN+rVV10 is usually too narrow, so it needn't be nearer the real one than the gap without."], "values": {"surface_energy_J_per_m2": 0.51, "ionisation_energy_eV": 4.58, "electron_affinity_eV": 3.26, "ionisation_energy_hse06_eV": 4.76, "electron_affinity_hse06_eV": 3.13, "gap_at_face_eV": 1.32, "tensile_surface_stress_averaged_over_directions_N_per_m": 0.4, "outer_atoms_move_out_from_slab_middle_A": {"Ag": -0.63}}, "structure": {"cell": {"a": 4.518, "b": 14.862, "c": 11.006}, "sites": [["Ag", "4c", 0, 0.4775, 0.25], ["Ba", "4c", 0, 0.7263, 0.25], ["La", "4a", 0, 0, 0], ["Te", "8f", 0, 0.3527, 0.0604], ["S", "4c", 0, 0.07, 0.25]], "relaxed_in": "r²SCAN+rVV10", "starting_structure": "a calculated one from the Open Quantum Materials Database", "slab": {"atoms": 72, "thickness_A": 20.0, "surface_cell": {"a": 10.06, "b": 11.01, "gamma": 90.0}}}, "ground_state": {"method": "r²SCAN+rVV10", "program": "dft", "energy_above_hull_meV_per_atom": 20, "magnetic_order": "none"}, "notes_on_the_results": {"notes": ["The values leave out spin–orbit coupling, which takes the crystal's gap from 1.32 to 1.16 eV, and can move both band edges."]}, "run_times": {"this_property": ["The learned potential PET-OMat, first guess at the structure, which DFT may not use (12 atoms): 9 s on 4 vCPUs (AMD EPYC).", "The learned potential PET-OMat, screening and relaxations of candidate slabs, 3 runs (at most 128 atoms): from 44 s (1 face) to 5.6 min (14 faces) on 16 vCPUs (AMD EPYC), summing to 7.2 min.", "r²SCAN+rVV10 relaxation in a fixed cell, 6 runs (4 k-points, cell with vacuum): from 32 s (36 atoms, 5 steps) to 2.4 min (96 atoms, 5 steps) on 16 vCPUs (Intel Xeon), summing to 10 min.", "r²SCAN+rVV10 single point, 9 runs (cell with vacuum): from 18 s (36 atoms, 3 k-points) to 84 s (96 atoms, 4 k-points) on 16 vCPUs (Intel Xeon), summing to 7.5 min.", "r²SCAN+rVV10 single point, 3 runs (12 atoms): from 20 s (32 k-points) to 32 s (44 k-points) on 4 vCPUs (Intel Xeon), summing to 83 s.", "r²SCAN+rVV10 single point with band energies, 3 runs (cell with vacuum): from 2.3 min (60 atoms, 10 k-points, bands at 13 k-points) to 6.5 min (96 atoms, 4 k-points, bands at 12 k-points) on 16 vCPUs (Intel Xeon), summing to 11 min.", "r²SCAN+rVV10 single point with band energies, 2 runs (12 atoms, bands at 1 k-point): 17 s (24 k-points) and 21 s (48 k-points) on 4 vCPUs (Intel Xeon).", "HSE06 single point with band energies (12 atoms, 48 k-points, bands at 2 k-points): 51 s on 16 vCPUs (AMD EPYC).", "HSE06 single point, 3 runs (cell with vacuum): from 91 s (36 atoms, 3 k-points) to 5.0 min (60 atoms, 2 k-points) on 16 vCPUs (Intel Xeon), summing to 11 min.", "Together these used 13 vCPU-hours.", "These runs were for 3 cuts of its faces together."]}}